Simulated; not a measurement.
{"formula": "SrCaAl", "space_group": "Pnma", "property": "magnetic ordering temperature, exchange couplings and magnons", "method": {"name": "r²SCAN linear response, with a classical Monte Carlo", "program": "The DFT code and UppASD 6.0.2"}, "notes": ["The spins are turned slightly, with all the electrons free to relax, and the energy is mapped on E = −Σ J e·e over pairs of unit vectors, so a positive J favours parallel spins.", "The model leaves out anisotropy, which can hold a collinear order against a small gain.", "The Curie–Weiss temperature is much rougher than an ordering temperature, and can have the wrong sign where couplings compete.", "A coupling's neighbours are the number of such pairs that an atom of its first site has, on average."], "caution": "Some of these results are doubtful; see the notes after them.", "structure": {"cell": {"a": 8.024, "b": 5.243, "c": 9.971}, "sites": [["Sr", "4c", 0.0281, 0.25, 0.186], ["Ca", "4c", 0.154, 0.25, 0.5655], ["Al", "4c", 0.2553, 0.25, 0.8829]], "relaxed_in": "r²SCAN", "starting_structure": "a calculated one from the Alexandria database"}, "values": {"neel_temperature_K": null, "mean_field_temperature_K": null, "curie_weiss_temperature_K": 33, "model_keeps_the_order": false, "magnon_bandwidth_meV": null, "mean_spins_with_what_they_induce_μB": {"Al": 0.34}, "chief_couplings": [{"pair": "Al–Al", "distance_Å": 4.81, "neighbours": 2, "spins": "parallel", "J_meV": 0.94}, {"pair": "Al–Al", "distance_Å": 5.24, "neighbours": 2, "spins": "parallel", "J_meV": 4.41}, {"pair": "Al–Al", "distance_Å": 5.27, "neighbours": 2, "spins": "opposed", "J_meV": 0.91}, {"pair": "Al–Al", "distance_Å": 5.4, "neighbours": 2, "spins": "opposed", "J_meV": -1.59}, {"pair": "Al–Al", "distance_Å": 7.11, "neighbours": 4, "spins": "parallel", "J_meV": -0.55}, {"pair": "Al–Al", "distance_Å": 10.49, "neighbours": 2, "spins": "parallel", "J_meV": 1.46}]}, "ground_state": {"method": "r²SCAN", "program": "dft", "energy_above_hull_meV_per_atom": null, "magnetic_order": "antiferromagnetic"}, "notes_on_the_results": {"notes": ["No d or f shell in it has a moment of over 0.25 μB, so the model takes the atoms with the largest moments for its spins. Such moments needn't act as rigid spins, so its temperatures may be far off.", "In this calculation it is a metal.", "All of one atom's couplings add up to: Al +13.3 meV. In such a sum each counts as positive where it favours this order. The model fades them out between 12 and 24 Å, and each sum is of the faded ones, though the chief couplings are given whole. In the model, parallel spins lie 2.4 meV per spin above this order, with the structure held.", "Cooled in UppASD, the model ends in a spiral or canted state, 2.0 meV per spin below this order. That gain is 23.5% of the cooled state's energy. In that state the Al–Al pairs at 4.81 Å that are parallel in this order have a mean cosine of −0.52, and the Al–Al pairs at 7.11 Å that are parallel in this order have a mean cosine of −0.52.", "In a classical Monte Carlo (UppASD) the cooled state orders at 39 K, against 67 K in mean field. Since that state isn't the collinear order that was calculated, neither of its temperatures is given as a value. Couplings from small turns may not hold so far from the calculated order, so they suggest only that turning some spins would lower it. Moments this small change their size as they turn, which the model leaves out, so the temperatures may be wrong by a factor of two or more.", "The response is on a k-mesh of 216 points, with a smearing of 0.1 eV.", "A metal's distant couplings converge slowly. In our test on 142 metals of up to 16 atoms, by the force theorem, a k-mesh 1.5 times as fine, with the couplings faded out by 36 Å, changed the mean-field temperature by a median 1%. It changed those stiffnesses and magnon speeds that we would give as values by a median 3%, and one in ten by over 14%, and it reversed the order's stability against small turns in 9 of the metals.", "The remaining notes are on the crystal's structure and ground state.", "The energy above the hull isn't given, since it didn't pass our checks.", "DFT often gives a metal weak moments that the real one lacks, so this one's may not be real."]}, "run_times": {"this_property": ["r²SCAN single point (12 atoms, 54 k-points, spin-polarised, light settings): 92 s on 4 vCPUs (Intel Xeon).", "r²SCAN single point with exchange couplings (12 atoms, 216 k-points, spin-polarised): 25 min on 60 vCPUs (Intel Xeon).", "UppASD, classical Heisenberg Monte Carlo temperature scan with the model's ground state (4 spins and 1,096 couplings per cell, supercells of some thousands of spins): 5.0 min on 2 vCPUs (AMD EPYC).", "Together these used 25 vCPU-hours."]}}